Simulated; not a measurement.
{"series": "Guests making the same hops into vacancies of amorphous WN: hop 4, between sites of W", "what_changes": "the guest", "about": "These values are gathered from the members' own records, and the series may have further members that aren't given here. A pair of members is compared in the methods that have both. The methods disagree on it if two put it in opposite orders, each by more than any stated margin, and it's otherwise too close to tell if one is within that margin. Signs are counted likewise. A percentage is null where the mean size is within the margin. Agreement between methods doesn't show that they're right.", "quantities": [{"quantity": "the energy of putting the guest on that site, against both elements, in eV", "methods_and_checks": ["Plane-wave PAW DFT, on paths that a learned potential proposed, in cells of 100 to 120 atoms that learned potentials quenched. The other methods are single points on them, and PBEsol's and RPBE's are scaled to their own volumes. This sort of host hasn't been checked. In metallic glasses, changes between guests in the main method's mean activation over the host's own atom missed those in measured activation energies of diffusion by 105% of their size. Sites differ, and one guest's barriers in one host scatter by a median 60% of their mean."], "members": [{"member": "Li", "r²SCAN": -0.47, "PBEsol": 0.07, "RPBE": -0.62}, {"member": "Be", "r²SCAN": -0.57, "PBEsol": -0.14, "RPBE": -0.58}, {"member": "B", "note": "With no vacancy beside it, the guest slid 1.1 Å off the site.", "r²SCAN": -0.3, "PBEsol": -0.02, "RPBE": -0.34}, {"member": "Na", "r²SCAN": 1.17, "PBEsol": 1.71, "RPBE": 1.17}, {"member": "Mg", "r²SCAN": -0.17, "PBEsol": 0.25, "RPBE": -0.15}, {"member": "Al", "r²SCAN": -0.65, "PBEsol": -0.18, "RPBE": -0.56}, {"member": "Si", "r²SCAN": 0.37, "RPBE": 0.38}, {"member": "P", "r²SCAN": 1.23, "PBEsol": 1.27, "RPBE": 1.11}, {"member": "K", "r²SCAN": 3.71, "PBEsol": 4.08, "RPBE": 3.75}, {"member": "Ti", "r²SCAN": -2.27, "PBEsol": -2.12, "RPBE": -2.15}, {"member": "V", "r²SCAN": -1.4, "PBEsol": -1.24, "RPBE": -1.31}, {"member": "Cr"}, {"member": "Mn"}, {"member": "Fe"}, {"member": "Co"}, {"member": "Ni"}, {"member": "Cu", "r²SCAN": 1.58, "PBEsol": 1.85, "RPBE": 1.38}, {"member": "Zn", "r²SCAN": 1.63, "PBEsol": 1.97, "RPBE": 1.61}, {"member": "Ga", "r²SCAN": 1.64, "PBEsol": 1.91, "RPBE": 1.64}, {"member": "Ge", "note": "With no vacancy beside it, the guest slid 1.0 Å off the site.", "r²SCAN": 2.22, "PBEsol": 2.14, "RPBE": 1.96}, {"member": "Y", "r²SCAN": -1.09, "PBEsol": -0.86, "RPBE": -1.09}, {"member": "Zr", "r²SCAN": -2.06, "PBEsol": -1.88, "RPBE": -1.99}, {"member": "Nb", "r²SCAN": -1.47, "PBEsol": -1.35, "RPBE": -1.4}, {"member": "Mo", "r²SCAN": -0.36, "PBEsol": -0.32, "RPBE": -0.35}, {"member": "Ru", "r²SCAN": 1.22, "PBEsol": 1.45, "RPBE": 1.15}, {"member": "Rh", "r²SCAN": 1.05, "PBEsol": 1.3, "RPBE": 0.88}, {"member": "Pd", "r²SCAN": 1.57, "PBEsol": 1.75, "RPBE": 1.34}, {"member": "Ag", "r²SCAN": 3.12, "PBEsol": 3.27, "RPBE": 2.9}, {"member": "In", "r²SCAN": 3.07, "PBEsol": 3.41, "RPBE": 3.1}, {"member": "Sn", "r²SCAN": 3.41, "PBEsol": 3.4, "RPBE": 3.17}, {"member": "Sb", "r²SCAN": 3.77, "PBEsol": 3.61, "RPBE": 3.38}, {"member": "La", "r²SCAN": 0.67, "PBEsol": 0.83, "RPBE": 0.45}, {"member": "Hf", "r²SCAN": -2.04, "PBEsol": -1.84, "RPBE": -1.91}, {"member": "Ta", "r²SCAN": -1.4, "PBEsol": -1.28, "RPBE": -1.32}, {"member": "Re", "r²SCAN": 0.78, "PBEsol": 0.83, "RPBE": 0.8}, {"member": "Ir", "r²SCAN": 2.27, "PBEsol": 2.48, "RPBE": 2.17}, {"member": "Pt", "r²SCAN": 1.76, "PBEsol": 1.98, "RPBE": 1.52}, {"member": "Au", "r²SCAN": 3.31, "PBEsol": 3.4, "RPBE": 2.98}, {"member": "Bi", "r²SCAN": 4.79, "PBEsol": 4.62, "RPBE": 4.34}]}, {"quantity": "the guest's binding to the vacancy, positive where they attract, in eV", "methods_and_checks": ["Plane-wave PAW DFT, on paths that a learned potential proposed, in cells of 100 to 120 atoms that learned potentials quenched. The other methods are single points on them, and PBEsol's and RPBE's are scaled to their own volumes. This sort of host hasn't been checked. In metallic glasses, changes between guests in the main method's mean activation over the host's own atom missed those in measured activation energies of diffusion by 105% of their size. Sites differ, and one guest's barriers in one host scatter by a median 60% of their mean."], "members": [{"member": "Li", "note": "The guest's places with and without the vacancy are 2.1 Å apart, so the difference between two sites would count as binding."}, {"member": "Be", "note": "Its record lists a doubt.", "r²SCAN": 1.04, "PBEsol": 1.09, "RPBE": 0.89}, {"member": "B", "note": "Its record lists a doubt.", "r²SCAN": 1.33, "PBEsol": 1.47, "RPBE": 1.16}, {"member": "Na", "note": "The pair falls from its start with hardly any barrier, so that is no resting place."}, {"member": "Mg", "note": "The pair falls from its start with hardly any barrier, so that is no resting place."}, {"member": "Al", "note": "The guest's places with and without the vacancy are 2.0 Å apart, so the difference between two sites would count as binding."}, {"member": "Si", "note": "The guest's places with and without the vacancy are 1.6 Å apart, so the difference between two sites might count as binding."}, {"member": "P", "note": "The guest's places with and without the vacancy are 2.2 Å apart, so the difference between two sites would count as binding."}, {"member": "K", "note": "The guest's places with and without the vacancy are 2.1 Å apart, so the difference between two sites would count as binding."}, {"member": "Ti", "note": "Its record lists a doubt.", "r²SCAN": 0.04, "PBEsol": -0.12, "RPBE": -0.03}, {"member": "V", "r²SCAN": -0.11, "PBEsol": -0.18, "RPBE": -0.15}, {"member": "Cr"}, {"member": "Mn"}, {"member": "Fe"}, {"member": "Co"}, {"member": "Ni"}, {"member": "Cu", "note": "The guest's places with and without the vacancy are 1.6 Å apart, so the difference between two sites might count as binding."}, {"member": "Zn", "note": "The guest's places with and without the vacancy are 2.1 Å apart, so the difference between two sites would count as binding."}, {"member": "Ga", "note": "The guest's places with and without the vacancy are 2.0 Å apart, so the difference between two sites would count as binding."}, {"member": "Ge", "note": "The guest's places with and without the vacancy are 2.6 Å apart, so the difference between two sites would count as binding."}, {"member": "Y", "r²SCAN": 0.32, "PBEsol": 0.25}, {"member": "Zr", "r²SCAN": 0.04, "PBEsol": -0.1, "RPBE": -0.07}, {"member": "Nb", "r²SCAN": -0.09, "PBEsol": -0.18, "RPBE": -0.15}, {"member": "Mo"}, {"member": "Ru", "note": "The guest's places with and without the vacancy are 1.3 Å apart, so the difference between two sites might count as binding."}, {"member": "Rh", "note": "Its record lists a doubt.", "r²SCAN": 0.62, "PBEsol": 0.71, "RPBE": 0.31}, {"member": "Pd", "note": "Its record lists a doubt.", "PBEsol": -0.08, "RPBE": -0.31}, {"member": "Ag", "note": "The guest's places with and without the vacancy are 2.3 Å apart, so the difference between two sites would count as binding."}, {"member": "In", "r²SCAN": 0.6, "PBEsol": 0.65, "RPBE": 0.47}, {"member": "Sn", "r²SCAN": 0.52, "PBEsol": 0.46, "RPBE": 0.33}, {"member": "Sb", "note": "Its record lists a doubt.", "r²SCAN": 0.26, "PBEsol": 0.25, "RPBE": 0.04}, {"member": "La", "note": "The guest's places with and without the vacancy are 2.1 Å apart, so the difference between two sites would count as binding."}, {"member": "Hf", "r²SCAN": 0.12, "PBEsol": -0.03, "RPBE": 0.01}, {"member": "Ta", "note": "Its record lists a doubt.", "r²SCAN": 0.05, "PBEsol": -0.05, "RPBE": -0.01}, {"member": "Re", "r²SCAN": -0.1, "PBEsol": 0.01, "RPBE": -0.04}, {"member": "Ir", "note": "The guest's places with and without the vacancy are 1.4 Å apart, so the difference between two sites might count as binding."}, {"member": "Pt", "note": "The guest's places with and without the vacancy are 1.0 Å apart, so the difference between two sites might count as binding."}, {"member": "Au", "note": "The pair falls from its start with hardly any barrier, so that is no resting place."}, {"member": "Bi", "note": "The guest's places with and without the vacancy are 2.1 Å apart, so the difference between two sites would count as binding."}]}, {"quantity": "the hop's barrier, in eV", "methods_and_checks": ["Plane-wave PAW DFT, on paths that a learned potential proposed, in cells of 100 to 120 atoms that learned potentials quenched. The other methods are single points on them, and PBEsol's and RPBE's are scaled to their own volumes. This sort of host hasn't been checked. In metallic glasses, changes between guests in the main method's mean activation over the host's own atom missed those in measured activation energies of diffusion by 105% of their size. Sites differ, and one guest's barriers in one host scatter by a median 60% of their mean."], "members": [{"member": "Li", "note": "From both sites the guest relaxed to within 1 Å of one place, so it makes no hop between them."}, {"member": "Be", "note": "From both sites the guest relaxed to within 1 Å of one place, so it makes no hop between them."}, {"member": "B", "note": "From both sites the guest relaxed to within 1 Å of one place, so it makes no hop between them."}, {"member": "Na", "note": "The guest hardly rests at its start, as its path rises by under 0.05 eV, on the band or in the single points."}, {"member": "Mg", "note": "The guest hardly rests at its start, as its path rises by under 0.05 eV, on the band or in the single points."}, {"member": "Al", "note": "Its record lists a doubt.", "r²SCAN": 0.63, "RPBE": 0.62}, {"member": "Si", "note": "Its record lists a doubt.", "r²SCAN": 1.59, "PBEsol": 1.22, "RPBE": 1.44}, {"member": "P", "note": "Its record lists a doubt.", "r²SCAN": 2.17, "PBEsol": 1.74, "RPBE": 1.86}, {"member": "K", "note": "From both sites the guest relaxed to within 1 Å of one place, so it makes no hop between them."}, {"member": "Ti", "note": "Its record lists a doubt.", "r²SCAN": 0.69, "PBEsol": 0.85, "RPBE": 0.76}, {"member": "V", "r²SCAN": 0.62, "PBEsol": 0.82, "RPBE": 0.7}, {"member": "Cr"}, {"member": "Mn"}, {"member": "Fe"}, {"member": "Co"}, {"member": "Ni"}, {"member": "Cu", "note": "From both sites the guest relaxed to within 1 Å of one place, so it makes no hop between them."}, {"member": "Zn", "note": "From both sites the guest relaxed to within 1 Å of one place, so it makes no hop between them."}, {"member": "Ga", "note": "From both sites the guest relaxed to within 1 Å of one place, so it makes no hop between them."}, {"member": "Ge", "note": "Its record lists a doubt.", "r²SCAN": 1.14, "PBEsol": 0.7, "RPBE": 1.02}, {"member": "Y", "r²SCAN": 0.11, "PBEsol": 0.1}, {"member": "Zr", "r²SCAN": 0.69, "PBEsol": 0.83, "RPBE": 0.79}, {"member": "Nb", "r²SCAN": 1.14, "PBEsol": 1.34, "RPBE": 1.22}, {"member": "Mo", "r²SCAN": 1.23, "PBEsol": 1.25, "RPBE": 1.27}, {"member": "Ru", "note": "Its record lists a doubt.", "r²SCAN": 0.74, "PBEsol": 0.92, "RPBE": 0.93}, {"member": "Rh", "note": "Its record lists a doubt.", "r²SCAN": 1.69, "PBEsol": 1.64, "RPBE": 1.61}, {"member": "Pd", "note": "Its record lists a doubt.", "PBEsol": 0.1}, {"member": "Ag", "note": "From both sites the guest relaxed to within 1 Å of one place, so it makes no hop between them."}, {"member": "In", "PBEsol": 0.03, "RPBE": 0.09}, {"member": "Sn", "r²SCAN": 0.31, "PBEsol": 0.26, "RPBE": 0.38}, {"member": "Sb", "note": "Its record lists a doubt.", "r²SCAN": 0.44, "PBEsol": 0.07, "RPBE": 0.45}, {"member": "La", "note": "From both sites the guest relaxed to within 1 Å of one place, so it makes no hop between them."}, {"member": "Hf", "r²SCAN": 0.88, "PBEsol": 0.78, "RPBE": 0.92}, {"member": "Ta", "note": "Its record lists a doubt.", "r²SCAN": 1.47, "PBEsol": 1.18, "RPBE": 1.52}, {"member": "W", "r²SCAN": 1.4, "PBEsol": 1.37, "RPBE": 1.48}, {"member": "Re", "r²SCAN": 1.28, "PBEsol": 1.38, "RPBE": 1.45}, {"member": "Ir", "note": "Its record lists a doubt.", "r²SCAN": 1.17, "PBEsol": 1.38, "RPBE": 1.22}, {"member": "Pt", "note": "Its record lists a doubt.", "r²SCAN": 2.45, "PBEsol": 2.33, "RPBE": 2.32}, {"member": "Au", "note": "The guest hardly rests at its start, as its path rises by under 0.05 eV, on the band or in the single points."}, {"member": "Bi", "note": "From both sites the guest relaxed to within 1 Å of one place, so it makes no hop between them."}]}, {"quantity": "the energy of forming the vacancy beside the guest and making the hop, over that for the host's own atom, in eV", "methods_and_checks": ["Plane-wave PAW DFT, on paths that a learned potential proposed, in cells of 100 to 120 atoms that learned potentials quenched. The other methods are single points on them, and PBEsol's and RPBE's are scaled to their own volumes. This sort of host hasn't been checked. In metallic glasses, changes between guests in the main method's mean activation over the host's own atom missed those in measured activation energies of diffusion by 105% of their size. Sites differ, and one guest's barriers in one host scatter by a median 60% of their mean."], "members": [{"member": "Li", "note": "From both sites the guest relaxed to within 1 Å of one place, so it makes no hop between them."}, {"member": "Be", "note": "From both sites the guest relaxed to within 1 Å of one place, so it makes no hop between them."}, {"member": "B", "note": "From both sites the guest relaxed to within 1 Å of one place, so it makes no hop between them."}, {"member": "Na", "note": "The guest hardly rests at its start, as its path rises by under 0.05 eV, on the band or in the single points."}, {"member": "Mg", "note": "The guest hardly rests at its start, as its path rises by under 0.05 eV, on the band or in the single points."}, {"member": "Al", "note": "The guest's places with and without the vacancy are 2.0 Å apart, so the difference between two sites would count as binding."}, {"member": "Si", "note": "The guest's places with and without the vacancy are 1.6 Å apart, so the difference between two sites might count as binding."}, {"member": "P", "note": "The guest's places with and without the vacancy are 2.2 Å apart, so the difference between two sites would count as binding."}, {"member": "K", "note": "From both sites the guest relaxed to within 1 Å of one place, so it makes no hop between them."}, {"member": "Ti", "note": "Its record lists a doubt.", "r²SCAN": -0.75, "PBEsol": -0.41, "RPBE": -0.69}, {"member": "V", "r²SCAN": -0.67, "PBEsol": -0.37, "RPBE": -0.63}, {"member": "Cr"}, {"member": "Mn"}, {"member": "Fe"}, {"member": "Co"}, {"member": "Ni"}, {"member": "Cu", "note": "From both sites the guest relaxed to within 1 Å of one place, so it makes no hop between them."}, {"member": "Zn", "note": "From both sites the guest relaxed to within 1 Å of one place, so it makes no hop between them."}, {"member": "Ga", "note": "From both sites the guest relaxed to within 1 Å of one place, so it makes no hop between them."}, {"member": "Ge", "note": "The guest's places with and without the vacancy are 2.6 Å apart, so the difference between two sites would count as binding."}, {"member": "Y", "r²SCAN": -1.61, "PBEsol": -1.53, "RPBE": -1.49}, {"member": "Zr", "r²SCAN": -0.75, "PBEsol": -0.45, "RPBE": -0.62}, {"member": "Nb", "r²SCAN": -0.17, "PBEsol": 0.15, "RPBE": -0.11}, {"member": "Mo", "r²SCAN": 0.03, "PBEsol": 0.08, "RPBE": -0.01}, {"member": "Ru", "note": "The guest's places with and without the vacancy are 1.3 Å apart, so the difference between two sites might count as binding."}, {"member": "Rh", "note": "Its record lists a doubt.", "r²SCAN": -0.32, "PBEsol": -0.44, "RPBE": -0.18}, {"member": "Pd", "note": "Its record lists a doubt.", "r²SCAN": -1.05, "PBEsol": -1.2, "RPBE": -1.04}, {"member": "Ag", "note": "From both sites the guest relaxed to within 1 Å of one place, so it makes no hop between them."}, {"member": "In", "r²SCAN": -1.94, "PBEsol": -1.99, "RPBE": -1.86}, {"member": "Sn", "r²SCAN": -1.6, "PBEsol": -1.57, "RPBE": -1.43}, {"member": "Sb", "note": "Its record lists a doubt.", "r²SCAN": -1.21, "PBEsol": -1.55, "RPBE": -1.07}, {"member": "La", "note": "From both sites the guest relaxed to within 1 Å of one place, so it makes no hop between them."}, {"member": "Hf", "r²SCAN": -0.63, "PBEsol": -0.57, "RPBE": -0.57}, {"member": "Ta", "note": "Its record lists a doubt.", "r²SCAN": 0.02, "PBEsol": -0.14}, {"member": "Re", "r²SCAN": -0.02, "PBEsol": 0.0, "RPBE": 0.01}, {"member": "Ir", "note": "The guest's places with and without the vacancy are 1.4 Å apart, so the difference between two sites might count as binding."}, {"member": "Pt", "note": "The guest's places with and without the vacancy are 1.0 Å apart, so the difference between two sites might count as binding."}, {"member": "Au", "note": "The guest hardly rests at its start, as its path rises by under 0.05 eV, on the band or in the single points."}, {"member": "Bi", "note": "From both sites the guest relaxed to within 1 Å of one place, so it makes no hop between them."}]}]}